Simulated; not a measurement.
{"formula": "MgZnPdF6", "space_group": "P-31c", "property": "Bader charges", "method": {"name": "r²SCAN, with Bader's analysis of the density", "program": "our DFT code", "known_error": "In our tests on over 100 crystals, our DFT code's and VASP's mean charges of an element differed by 0.01 e in the median, and by about 0.3 e at most, in perchlorates, where our DFT code's match a calculation with all the electrons."}, "notes": ["A Bader charge is not an oxidation state: in a salt it's usually smaller, and in an alloy it also counts how the atoms share the space.", "Our own script averages the atoms' charges, and gives any maximum of the density on a bond between two like atoms of a non-metal or metalloid to those atoms.", "The remaining notes are on the crystal's structure and ground state.", "r²SCAN can choose the wrong magnetic order, or give one to a crystal that really has none."], "caution": "The crystal's structure or ground state is in some doubt; see the notes after the results.", "values": {"mean_charges_e": {"Mg": 1.79, "Zn": 1.52, "Pd": 1.37, "F": -0.78}, "mean_basin_volumes_Å3": {"Mg": 4.4, "Zn": 8.5, "Pd": 15.0, "F": 13.3}}, "structure": {"cell": {"a": 5.219, "c": 9.154}, "sites": [["Mg", "2c", "1/3", "2/3", 0.25], ["Zn", "2d", "2/3", "1/3", 0.25], ["Pd", "2b", 0, 0, 0], ["F", "12i", 0.0061, 0.3524, 0.1341]], "relaxed_in": "r²SCAN", "starting_structure": "a calculated one from the Alexandria database"}, "ground_state": {"method": "r²SCAN", "program": "our DFT code", "energy_above_hull_meV_per_atom": 30, "magnetic_order": "antiferromagnetic"}, "notes_on_the_results": {"notes": ["The remaining notes are on the crystal's structure and ground state.", "Without a U, the gap in r²SCAN of a compound with moments on an open d shell can be several times too narrow."]}, "run_times": {"this_property": ["Our DFT code, r²SCAN single point with Bader charges (18 atoms, 196 k-points, spin-polarised): 17 s on 16 vCPUs (AMD EPYC)."]}}